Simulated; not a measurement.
{"formula": "Ti4C3Bi", "space_group": "R-3m", "property": "magnetic ground state among collinear orders", "method": {"name": "r²SCAN", "program": "dft", "known_error": "On metals with no moment on V to Ni or in an f shell in our tests, it told rightly whether a magnet has a net moment or is an antiferromagnet in 4 of 7, gave moments to 7 of 18 that have no magnetic order, and made weak magnets' moments several times too large. Its competing phases and elements may have used any of our builds. Put on one zero, their energies agreed within 0.13 meV per atom in nine of ten, but about one magnetic run in fifty ended in another state."}, "notes": ["The moments are spins alone, and a site's is that within a sphere whose radius is about 0.4 of its atom's shortest bond.", "A label such as Ti1 counts that element's sites, in the structure's order.", "The values with spin–orbit coupling rest on a further run, with no atom moved and the spins started along c. All the others leave it out."], "caution": "Some of these results are doubtful; see the notes after them.", "values": {"magnetic_order": "antiferromagnetic", "kind_of_order_is_decided_in_this_method": false, "net_moment_μB_per_formula_unit": 0.0, "site_moments_μB": {"Ti1": [0.26, -0.26], "C2": [0.04, -0.04]}, "with_spin_orbit": {"sizes_of_spin_moments_μB": {"Ti": {"from": 0.03, "to": 0.26}}}, "without_it_on_the_same_k_points": {"sizes_of_spin_moments_μB": {"Ti": {"from": 0.03, "to": 0.26}}}, "list_of_orders": [{"order": "the ground state's order (spins opposed in 1/7 of the Ti1–Ti1 pairs at 6.99 Å)", "energy_meV_per_magnetic_atom": -1.8}, {"order": "parallel spins", "energy_meV_per_magnetic_atom": 0}, {"order": "no moments", "energy_meV_per_magnetic_atom": 14.4}]}, "structure": {"cell": {"a": 3.171, "c": 36.133}, "sites": [["Ti", "6c", 0, 0, 0.0969], ["Ti", "6c", 0, 0, 0.3656], ["C", "3a", 0, 0, 0], ["C", "6c", 0, 0, 0.2632], ["Bi", "3b", 0, 0, 0.5]], "relaxed_in": "r²SCAN", "starting_structure": "a calculated one, made by putting other elements into a structure from the Materials Project or the Crystallography Open Database and relaxing it with the learned potential PET-OMat"}, "ground_state": {"method": "r²SCAN", "program": "dft", "energy_above_hull_meV_per_atom": 67}, "notes_on_the_results": {"notes": ["By their coarse meshes of k-points, the list's energies can be several meV off.", "In a separate calculation of its elastic constants at 0 K, a strain lowered the structure's energy, so it came out mechanically unstable. These values are for it undistorted.", "The magnetic order is undecided, since the lowest states are too close to rank with confidence. One of them has a net moment of 0.8 μB per formula unit, and the values are for another. Spins are parallel out to 6.34 Å, and opposed in 1/7 of the Ti1–Ti1 pairs at 6.99 Å and in all at 7.69 Å. The spins form (001) layers 5.0 to 7.0 Å apart, two up and two down. DFT often gives a metal weak moments that the real one lacks, so this one's may not be real.", "This is the lowest state found from nine collinear starts. The list's distances and energies, per magnetic atom, are from rougher runs with fewer k-points, on the structure relaxed from parallel spins. With the full k-points, and relaxed only where that promised a gain, this state lies 1.1 meV per magnetic atom below parallel spins. Relaxing this order promised next to no gain, so its structure is the one to which the parallel start relaxed. The atoms that count as magnetic here are half of the Ti."]}}